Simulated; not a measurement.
{"formula": "W2O2(PO4)(P2O7)", "space_group": "P-1", "property": "Bader charges", "method": {"name": "r²SCAN+U (U = 3 eV on W), with Bader's analysis of the density", "program": "our DFT code", "known_error": "In our tests on over 100 crystals, our DFT code's and VASP's mean charges of an element differed by 0.01 e in the median, and by about 0.3 e at most, in perchlorates, where our DFT code's match a calculation with all the electrons."}, "notes": ["Sites are numbered by element in the order of the structure's list, and are given only where an element's atoms differ by 0.05 e or more.", "A Bader charge is not an oxidation state: in a salt it's usually smaller, and in an alloy it also counts how the atoms share the space.", "Our own script averages the atoms' charges, and gives any maximum of the density on a bond between two like atoms of a non-metal or metalloid to those atoms.", "The values leave out spin–orbit coupling.", "The remaining notes are on the crystal's structure and ground state.", "The gap in r²SCAN+U may be too narrow, but a U on Mo or W can also open a gap in a crystal that is really a metal.", "The magnetic orders were compared without spin–orbit coupling, which is strong on W, and can change which is lowest.", "r²SCAN+U can choose the wrong magnetic order, or give one to a crystal that really has none.", "A U can give moments to a compound with one d electron that really has none, as it does the metal SrVO₃, and VO₂, whose ions really pair."], "caution": "The crystal's structure or ground state is in some doubt; see the notes after the results.", "values": {"mean_charges_e": {"W": 3.08, "P": 3.91, "O": -1.38}, "charges_of_unlike_sites_e": {"W1": 3.27, "W2": 2.89, "O1": -1.48, "O2": -1.42, "O3": -1.51, "O4": -1.41, "O5": -0.8, "O6": -1.5, "O7": -1.47, "O8": -1.59, "O9": -1.52, "O10": -1.44, "O11": -0.86, "O12": -1.47, "O13": -1.43}, "mean_basin_volumes_Å3": {"W": 9.6, "P": 2.8, "O": 16.1}}, "structure": {"cell": {"a": 6.348, "b": 7.489, "c": 11.429, "alpha": 77.28, "beta": 86.43, "gamma": 78.12}, "sites": [["W", "2i", 0.1949, 0.2021, 0.1005], ["W", "2i", 0.2477, 0.1957, 0.5973], ["P", "2i", 0.1161, 0.4576, 0.3212], ["P", "2i", 0.2577, 0.7861, 0.3327], ["P", "2i", 0.2719, 0.9473, 0.8857], ["O", "2i", 0.0723, 0.7913, 0.4232], ["O", "2i", 0.1059, 0.8214, 0.8909], ["O", "2i", 0.1115, 0.4615, 0.6497], ["O", "2i", 0.1335, 0.3512, 0.2184], ["O", "2i", 0.179, 0.3752, 0.9769], ["O", "2i", 0.2337, 0.1154, 0.7842], ["O", "2i", 0.2476, 0.334, 0.425], ["O", "2i", 0.2398, 0.6232, 0.2641], ["O", "2i", 0.2407, 0.9648, 0.2399], ["O", "2i", 0.2553, 0.0066, 0.0074], ["O", "2i", 0.3265, 0.9718, 0.5847], ["O", "2i", 0.4716, 0.7254, 0.3944], ["O", "2i", 0.4953, 0.8209, 0.8809]], "relaxed_in": "r²SCAN+U (U = 3 eV on W)", "starting_structure": "a calculated one from the Materials Project"}, "ground_state": {"method": "r²SCAN+U", "program": "our DFT code", "energy_above_hull_meV_per_atom": 6, "magnetic_order": "ferromagnetic", "kind_of_order_is_decided_in_this_method": false}, "notes_on_the_results": {"notes": ["The basins leave out 9% of the cell, where the density is under 0.001 electrons per bohr³.", "The remaining notes are on the crystal's structure and ground state.", "The magnetic order is undecided, since the lowest states are too close to rank with confidence."]}, "run_times": {"this_property": ["Our DFT code, r²SCAN+U single point with Bader charges (36 atoms, 96 k-points, spin-polarised): 1.8 min on 16 vCPUs (AMD EPYC)."]}}